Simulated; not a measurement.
{"formula": "Rb2KBiF6", "space_group": "Fm-3m", "property": "lattice thermal conductivity", "of": {"temperature_K": 300}, "method": {"name": "harmonic phonons by finite displacements in r²SCAN", "program": "Our DFT code for the forces and phonopy 4.13 for the interpolation, with our own scripts for the force constants and sums", "known_error": "In our tests of r²SCAN, 11 of 136 crystals with a measured structure had an imaginary mode, and in 7 crystals whose lowest mode was at 20i to 73i cm⁻¹, VASP's lay within 9 cm⁻¹ of it."}, "notes": ["The vibrations are calculated without spin–orbit coupling, which can shift them with such heavy atoms.", "The remaining notes are on the crystal's structure and ground state.", "A real form can lie above another if it is made at high pressure or temperature. DFT can also misrank two forms, as r²SCAN puts rutile above anatase, and hcp Co above bcc.", "Without spin–orbit coupling, the gap in r²SCAN of a compound of Pb, Bi or Po can be far wider than the real one, as it is in PbTe and Bi₂Te₃.", "With spin–orbit coupling a gap in r²SCAN is usually too narrow, so it needn't be nearer the real one than the gap without."], "caution": "Some of these results are doubtful; see the notes after them.", "values": {"conductivity_W_per_m_K": null}, "structure": {"cell": {"a": 9.486}, "sites": [["Rb", "8c", 0.25, 0.25, 0.25], ["K", "4a", 0, 0, 0], ["Bi", "4b", 0.5, 0.5, 0.5], ["F", "24e", 0.2633, 0, 0]], "relaxed_in": "r²SCAN", "starting_structure": "a measured one from the Crystallography Open Database"}, "ground_state": {"method": "r²SCAN", "program": "our DFT code", "energy_above_hull_meV_per_atom": 50, "magnetic_order": "none"}, "notes_on_the_results": {"notes": ["No conductivity was calculated, since the Boltzmann equation needs every phonon to be real.", "There are imaginary modes at 8 of the 8 wavevectors that were calculated. The lowest calculated mode is 95i cm⁻¹ at Γ. It has 100% of its kinetic energy on F. F moves furthest. So the crystal would distort at 0 K, unless zero-point motion prevents it. Heat can make such a structure stable, which harmonic phonons can't show.", "The remaining notes are on the crystal's structure and ground state.", "Another structure of this formula, one from Alexandria in space group P2_1/c, lies 43 meV per atom below the crystal."]}, "run_times": {"this_property": ["Our DFT code, r²SCAN single point, 13 runs: from 7 s (10 atoms, 4×4×4 k-mesh) to 28 s (20 atoms, 32 k-points) on 4 vCPUs (AMD EPYC), summing to 4.3 min.", "Our DFT code, r²SCAN single point, 25 runs (40 atoms, 16 k-points): 14 to 21 s each on 16 vCPUs, summing to 7.4 min.", "Our DFT code, r²SCAN DFPT permittivity and Born charges with their ground state (10 atoms, 4×4×4 k-mesh, further k-points of its own for the field's response): 18 s on 4 vCPUs (AMD EPYC).", "phonopy, phonon spectrum and thermal properties from given force constants (10 atoms): 3 s on 4 vCPUs (AMD EPYC).", "phonopy, phonon density of states from given force constants (10 atoms): 4 s on 4 vCPUs (AMD EPYC).", "Together these used 2.3 vCPU-hours."]}}